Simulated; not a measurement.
{"formula": "LaVSb3", "space_group": "Pbcm", "property": "Mössbauer parameters", "of": {"nucleus": "121Sb"}, "method": {"name": "r²SCAN+rVV10", "program": "dft", "known_error": "In our tests its isomer shifts missed 16 measured ones by 0.5 mm/s on average, and its quadrupole couplings missed 83 measured ones of various elements, three of them Sb's, by 10% in the median."}, "notes": ["The parameters are for atoms at rest. Velocities are for the γ ray of 37.13 keV. The coupling is eQVzz, for the ground level's tabulated quadrupole moment Q of −543 mb (Stone, IAEA, INDC(NDS)-0833, 2021). A site's number counts its element's sites in the structure's order.", "The hyperfine field rests on the calculated magnetic order, leaves out its orbital and dipolar parts, and isn't given as a value. At Sb in Pd₂MnSb it was 15% too large (Phys. Rev. C 13, OSTI 7362589).", "The isomer shift is against InSb, from the density at the nucleus by a straight line that is fitted to the measured shifts of 16 sites. In our tests that line put InSb itself at +0.47 mm/s, and not at zero. How well it ranks similar crystals hasn't been tested.", "Spin–orbit coupling is left out, which can move the gradients at and beside Sb. In our tests it moved some heavy elements' by next to nothing, and Bi's in Bi₂Se₃ by over half.", "The gradients are those of the magnetic state, whose order, uneven filling of the orbitals or slight distortion can give a site a gradient or an asymmetry that the structure's symmetry forbids.", "The remaining notes are on the crystal's structure and ground state.", "r²SCAN+rVV10 can give a metal moments that are too large, or that the real one lacks, and can choose the wrong order."], "values": {"sites": {"Sb1": {"isomer_shift_mm_per_s": -1.0, "quadrupole_coupling_mm_per_s": 17.47, "Vzz_1e21_V_per_m2": -39.9, "asymmetry": 0.03, "Vzz_axis": "along a", "contact_hyperfine_field_T": null}, "Sb2": {"isomer_shift_mm_per_s": 0.68, "quadrupole_coupling_mm_per_s": -11.05, "Vzz_1e21_V_per_m2": 25.2, "asymmetry": 0.11, "Vzz_axis": "at 88° to its shortest bond (to V)", "contact_hyperfine_field_T": null}, "Sb3": {"isomer_shift_mm_per_s": -0.1, "quadrupole_coupling_mm_per_s": -9.72, "Vzz_1e21_V_per_m2": 22.2, "asymmetry": 0.67, "Vzz_axis": "at 61° to its shortest bond (to V)", "contact_hyperfine_field_T": null}}, "mean_isomer_shift_mm_per_s": -0.14}, "structure": {"cell": {"a": 13.408, "b": 6.302, "c": 6.123}, "sites": [["La", "4d", 0.1911, 0.0017, 0.25], ["V", "4c", 0.5957, 0.25, 0], ["Sb", "4c", 0.9987, 0.25, 0], ["Sb", "4d", 0.2845, 0.4874, 0.25], ["Sb", "4d", 0.4374, 0.1066, 0.25]], "relaxed_in": "r²SCAN+rVV10", "starting_structure": "a calculated one from the Materials Project"}, "ground_state": {"method": "r²SCAN+rVV10", "program": "dft", "energy_above_hull_meV_per_atom": 0, "magnetic_order": "antiferromagnetic"}, "notes_on_the_results": {"notes": ["At Sb1 the calculation gives a contact hyperfine field of size 2.2 T.", "At Sb2 the calculation gives a contact hyperfine field of zero.", "At Sb3 the calculation gives a contact hyperfine field of zero.", "By Löwdin's projections, Sb1's valence shell holds 1.65 s and 3.40 p electrons, of which the p orbital along the axis of Vzz holds 1.39 electrons, and the two across it 1.01 each on average; Sb2's valence shell holds 1.59 s and 3.70 p electrons, of which the p orbital along the axis of Vzz holds 1.09 electrons, and the two across it 1.30 each on average; Sb3's valence shell holds 1.67 s and 3.52 p electrons, of which the p orbital along the axis of Vzz holds 1.03 electrons, and the two across it 1.24 each on average. These counts move charge from anions to cations, so they compare only between sites with like neighbours, and to about 0.03 electron. In our tests such counts followed large changes of a gradient, but not always those of about 10%. In a few test crystals an s electron was worth about −19 mm/s of shift, and a p electron +1."]}, "run_times": {"this_property": ["r²SCAN+rVV10 single point with electric field gradients, 2 runs (20 atoms, spin-polarised): 2.4 min (180 k-points) and 4.0 min (360 k-points) on 16 vCPUs (Intel Xeon).", "r²SCAN+rVV10 single point (20 atoms, 224 k-points, spin-polarised): 5.3 min on 16 vCPUs (Intel Xeon).", "Together these used 3.1 vCPU-hours."]}}